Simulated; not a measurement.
{"formula": "Hf2MnCu", "space_group": "P4/mmm", "property": "electric field gradients and quadrupole couplings", "method": {"name": "r²SCAN", "program": "dft", "known_error": "In our tests on 74 crystals, none a known magnet or with a U, 83 quadrupole couplings lay typically 10% from the measured ones, but small ones can be far off, and in four salts with nearly degenerate d orbitals Fe's Mössbauer splittings were mostly 1.6 to 3 times too large."}, "notes": ["The gradients are for atoms at rest. Vzz is the tensor's principal value of largest size. A coupling is the size of eQVzz/h, for the isotope's tabulated quadrupole moment Q (Stone, IAEA, INDC(NDS)-0833, 2021).", "Spin–orbit coupling is left out, which can move the gradients at and beside Hf. In our tests it moved some heavy elements' by next to nothing, and Bi's in Bi₂Se₃ by over half.", "The gradients are those of the magnetic state, whose order, uneven filling of the orbitals or slight distortion can give a site a gradient or an asymmetry that the structure's symmetry forbids. Where it makes a site's atoms differ, the largest is given. An NQR line leaves out the hyperfine field of that order, which would split it.", "The remaining notes are on the crystal's structure and ground state.", "r²SCAN can give a metal moments that are too large, or that the real one lacks, and can choose the wrong order."], "caution": "Some of these results are doubtful; see the notes after them.", "structure": {"cell": {"a": 3.19, "c": 6.798}, "sites": [["Hf", "2g", 0, 0, 0.2551], ["Mn", "1c", 0.5, 0.5, 0], ["Cu", "1d", 0.5, 0.5, 0.5]], "relaxed_in": "r²SCAN", "starting_structure": "a calculated one from the Alexandria database"}, "values": {"sites": {"Hf": {"Vzz_1e21_V_per_m2": -0.06, "asymmetry": 0.0, "isotope": "177Hf", "quadrupole_coupling_size_MHz": 5.02, "highest_NQR_line_MHz": 1.08}, "Mn": {"Vzz_1e21_V_per_m2": -0.4, "asymmetry": 0.0, "isotope": "55Mn", "quadrupole_coupling_size_MHz": 3.18, "highest_NQR_line_MHz": 0.954}, "Cu": {"Vzz_1e21_V_per_m2": -1.03, "asymmetry": 0.0, "Vzz_axis": "along c", "isotope": "63Cu", "quadrupole_coupling_size_MHz": 5.46, "highest_NQR_line_MHz": 2.73}}}, "ground_state": {"method": "r²SCAN", "program": "dft", "energy_above_hull_meV_per_atom": 81, "magnetic_order": "ferromagnetic"}, "notes_on_the_results": {"notes": ["By Löwdin's projections, Cu's d orbitals hold 9.64 electrons, and dxy + dx²−y² − (dxz + dyz)/2 − dz² is −0.01, with z along the axis of Vzz. These counts move charge from anions to cations, so they compare only between sites with like neighbours, and to about 0.03 electron. A positive imbalance makes Vzz more positive, but uneven p orbitals, which aren't counted, often outweigh it.", "At Hf and Mn, a coarser mesh of k-points may change the gradient by up to a quarter, or by 0.04 × 10²¹ V/m² where it is small."]}, "run_times": {"this_property": ["r²SCAN single point with electric field gradients, 2 runs (4 atoms, spin-polarised): 59 s (5,776 k-points) and 2.2 min (14,256 k-points) on 16 vCPUs (AMD EPYC).", "r²SCAN single point (4 atoms, 3,072 k-points, spin-polarised): 2.4 min on 4 vCPUs (AMD EPYC).", "Together these used 60 vCPU-minutes."]}}